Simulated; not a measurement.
{"formula": "Rh3AuGe4", "space_group": "Pm", "property": "relaxed structure and formation energy", "method": {"name": "r²SCAN", "program": "dft", "known_error": "On alloys and other crystals with few anions or none in our tests, it missed measured formation enthalpies by 0.05 eV per atom and volumes by 1.5% on average. Its competing phases and elements may have used any of our builds. Put on one zero, their energies agreed within 0.13 meV per atom in nine of ten, but about one magnetic run in fifty ended in another state."}, "notes": ["A learned potential took the relaxation's first steps, and DFT finished it. No distortion of lower symmetry was looked for, except any that an order of spins or orbitals brings, so the crystal may be unstable against one.", "The values with spin–orbit coupling rest on a further run, with no atom moved. All the others leave it out.", "The hull is built from a list of measured and predicted phases of these elements, in the same method. Most of those were relaxed by a learned potential and then loosely by DFT, which in a few left the potential's cell as it was.", "In our tests the cohesive energies of 22 transition metals missed by 0.4 eV per atom on average, and a compound carries its elements' errors in proportion.", "The states at the Fermi level are averaged over about 0.1 eV.", "A label such as Rh1 counts that element's sites, in the structure's order.", "The formation energy is relative to fcc Rh, fcc Au and diamond Ge.", "Our list of phases has no other structure of this formula, so none was compared."], "values": {"formation_energy_eV_per_atom": -0.427, "energy_above_hull_meV_per_atom": 0, "cohesive_energy_eV_per_atom": 4.83, "band_gap_eV": 0.0, "states_at_fermi_level_per_eV_per_atom": 0.19, "unenhanced_sommerfeld_coefficient_mJ_per_K2_per_mol_of_atoms": 0.46, "density_g_per_cm3": 10.42, "volume_Å3_per_atom": 15.87, "magnetic_order": "none", "formation_energy_with_spin_orbit_eV_per_atom": -0.431, "band_gap_with_spin_orbit_eV": 0.0, "states_at_fermi_level_with_spin_orbit_per_eV_per_atom": 0.19, "dimensions_of_bonding": 3, "is_polar": true, "nearest_neighbours_Å": {"Rh–Ge": 2.39, "Au–Ge": 2.51}, "neighbours": {"Rh1 and Rh3": "6 Ge at 2.48 to 2.72 Å, 2 Rh at 2.84 to 3.07 Å and 2 Au at 2.85 to 3.08 Å", "Rh2": "6 Ge at 2.39 to 2.53 Å and 4 Rh (1 at 2.84, 1 at 2.86 and 2 at 3.07 Å)", "Au": "6 Ge at 2.51 to 2.76 Å and 4 Rh (1 at 2.85, 1 at 2.92 and 2 at 3.08 Å)", "Ge1": "4 Rh (2 at 2.50, 1 at 2.52 and 1 at 2.54 Å), 2 Au at 2.69 Å and 2 Ge at 2.86 Å", "Ge2": "4 Rh (1 at 2.39, 1 at 2.54 and 2 at 2.57 Å) and 2 Au at 2.63 Å", "Ge3": "5 Rh (3 at 2.48 and 2 at 2.53 Å) and 1 Au at 2.76 Å", "Ge4": "5 Rh (2 at 2.46, 2 at 2.63 and 1 at 2.72 Å), 1 Au at 2.51 Å and 2 Ge at 2.86 Å"}, "shortest_distances_of_other_pairs_Å": {"Au–Au": 3.61}, "lowest_mixture_of_other_formulas": [{"formula": "RhGe", "space_group": "Pnma", "share_of_atoms": 0.75, "formation_energy_eV_per_atom": -0.558, "structure_is_from": "the Materials Project"}, {"formula": "Au", "share_of_atoms": 0.125}, {"formula": "Ge", "share_of_atoms": 0.125}], "energy_above_that_mixture_meV_per_atom": -8}, "structure": {"cell": {"a": 5.579, "b": 3.615, "c": 6.294, "beta": 90.6}, "sites": [["Rh", "1a", 0, 0, 0], ["Rh", "1a", 0.4971, 0, 0.9057], ["Rh", "1b", 0.4998, 0.5, 0.5117], ["Au", "1b", 0.0048, 0.5, 0.397], ["Ge", "1a", 0.3341, 0, 0.2771], ["Ge", "1a", 0.7974, 0, 0.6366], ["Ge", "1b", 0.2018, 0.5, 0.8005], ["Ge", "1b", 0.6847, 0.5, 0.1142]], "relaxed_in": "r²SCAN", "before_relaxation": {"source": "a guess, made by putting other elements into another crystal's structure, and relaxing or resizing it with learned potentials", "space_group": "Pm", "cell": {"a": 5.607, "b": 3.603, "c": 6.326, "beta": 90.76}, "sites": [["Rh", "1a", 0, 0, 0], ["Rh", "1a", 0.4967, 0, 0.9089], ["Rh", "1b", 0.5005, 0.5, 0.5091], ["Au", "1b", 0.0034, 0.5, 0.4042], ["Ge", "1a", 0.3322, 0, 0.278], ["Ge", "1a", 0.793, 0, 0.6404], ["Ge", "1b", 0.2039, 0.5, 0.7996], ["Ge", "1b", 0.6863, 0.5, 0.1185]]}}, "notes_on_the_results": {"notes": ["The relaxed crystal is itself among the listed phases, one built by analogy with a form of Rh₃PdGe₄.", "No lower state came from starting with parallel spins."]}, "run_times": {"relaxation_and_ground_state": ["The learned potential PET-MAD, first guess at the structure, which DFT may not use (8 atoms): 12 s on 4 vCPUs (Intel Xeon).", "r²SCAN single point, 4 runs (8 atoms): from 13 s (240 k-points, light settings) to 25 s (240 k-points, spin-polarised, light settings) on 4 vCPUs (AMD EPYC), summing to 78 s.", "r²SCAN single point (8 atoms, 672 k-points): 17 s on 16 vCPUs (AMD EPYC).", "r²SCAN relaxation, 2 runs (8 atoms): 20 s (288 k-points, 6 steps) and 36 s (672 k-points, 5 steps) on 16 vCPUs (AMD EPYC).", "r²SCAN single point with band energies (8 atoms, 336 k-points, bands at 474 k-points): 12 s on 16 vCPUs (AMD EPYC).", "r²SCAN single point with density of states (8 atoms, 160 k-points, 1,280-point k-mesh for the density of states): 14 s on 16 vCPUs (AMD EPYC).", "r²SCAN+SOC single point with density of states (8 atoms, 160 k-points, 1,280-point k-mesh for the density of states): 52 s on 16 vCPUs (AMD EPYC).", "Together these used 46 vCPU-minutes."]}}